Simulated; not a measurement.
{"formula": "Cs2Ac2NpS6", "space_group": "C2/m", "property": "magnetic ordering temperature, exchange couplings and magnons", "method": {"name": "r²SCAN+rVV10 fit to collinear orders' energies, with a classical Monte Carlo", "program": "The DFT code and UppASD 6.0.2", "known_error": "Our tests had too few crystals with such spins to give its error."}, "notes": ["These values belong to the calculated collinear order, which may well not be the real one, and another order would have others.", "The couplings are from the energies of collinear orders, with the relaxed crystal held. 10 runs were made, in cells of up to 22 atoms. The k-meshes have 12 to 18 points.", "The Curie–Weiss temperature is much rougher than an ordering temperature, and can have the wrong sign where couplings compete.", "With the same couplings, quantum spins S would have mean-field and Curie–Weiss temperatures (S + 1)/S times as large as these classical ones.", "The remaining notes are on the crystal's structure and ground state.", "A partly filled 5f shell has several states in r²SCAN, and a calculation can end in one that is up to 0.1 eV per atom above the lowest, with another gap and another ranking of the magnetic orders.", "The ground state's moments on neptunium are the spins alone, without the orbital moments that spin–orbit coupling brings. The real moments on neptunium, and their order, may be quite different, or they may vanish.", "r²SCAN puts the filled 5f levels of neptunium too high and the empty ones too low, so the real gap may be much wider than r²SCAN's.", "With spin–orbit coupling a gap in r²SCAN+rVV10 is usually too narrow, so it needn't be nearer the real one than the gap without.", "r²SCAN+rVV10 can choose the wrong magnetic order, or give one to a crystal that really has none."], "caution": "Some of these results are doubtful; see the notes after them.", "structure": {"cell": {"a": 7.505, "b": 12.835, "c": 8.5, "beta": 107.27}, "sites": [["Cs", "4g", 0, 0.1712, 0], ["Ac", "4h", 0, 0.3346, 0.5], ["Np", "2c", 0, 0, 0.5], ["S", "4i", 0.2402, 0, 0.3159], ["S", "8j", 0.2151, 0.1551, 0.6832]], "relaxed_in": "r²SCAN+rVV10", "starting_structure": "a calculated one from the Alexandria database"}, "values": {"curie_temperature_K": null}, "ground_state": {"method": "r²SCAN+rVV10", "program": "dft", "energy_above_hull_meV_per_atom": 51, "magnetic_order": "ferromagnetic", "kind_of_order_is_decided_in_this_method": false}, "notes_on_the_results": {"notes": ["Because of the f moments of Np, none of the figures below is given as a value.", "They are fitted to E = −Σ J e·e over pairs of unit vectors, so a positive J favours parallel spins. There are 3 couplings, out to 8.5 Å, which take in those of longer bonds. Of the couplings, 1 is too small to tell from none, and taken as none. The fit misses the energies by 0.01 meV per spin, where those energies span 0.24 meV per spin. The spins are Np 3.0 μB, by the orders' net moments. Spin–orbit coupling is left out, and the functional describes the f moments of Np badly, so what follows may be far from the truth. One of the orders lies 0.23 meV per spin below the calculated order.", "The chief couplings in meV, each with the first atom's number of such neighbours: Np–Np −0.06 (4 at 7.43 Å), −0.02 (2 at 7.51 Å).", "All of one atom's couplings add up to: Np −0.27 meV.", "Cooled in UppASD, the model ends in a spiral or canted state, 0.22 meV per spin below this order. In that state the Np–Np pairs at 7.43 Å that are parallel in this order have a mean cosine of −1.00.", "In a classical Monte Carlo (UppASD) the cooled state orders at 0.22 K, against 0.69 K in mean field. That state isn't the collinear order that was calculated. In one direction its order has next to no stiffness, since its layers or chains are hardly coupled or since couplings cancel, and a lone layer or chain of such spins never quite orders. So the Monte Carlo's figure is only an estimate: the temperature at which the order spreads across the finite sample that was simulated, or across one of its layers. Whether and where the real crystal orders would depend on its anisotropy and on quantum fluctuations, which are left out. The Curie–Weiss temperature is −1.0 K for these classical spins.", "The remaining notes are on the crystal's structure and ground state.", "The magnetic order is undecided, since the lowest states are too close to rank with confidence. The spins lie 7.4 Å or more apart and hardly couple, so they would be paramagnetic at all but the lowest temperatures.", "The gap depends on the order: in r²SCAN+rVV10 and on the same k-points, another state, with opposed spins and no net moment, has a gap that is 0.09 eV wider."]}, "run_times": {"this_property": ["r²SCAN+rVV10 single point, 10 runs (22 atoms, spin-polarised): from 2.4 min (18 k-points) to 8.0 min (12 k-points) on 16 vCPUs (Intel Xeon), summing to 37 min.", "UppASD, classical Heisenberg Monte Carlo temperature scan with the model's ground state (1 spin and 3 couplings per cell, supercells of some thousands of spins): 47 s on 16 vCPUs (AMD EPYC).", "Together these used 10 vCPU-hours."]}}